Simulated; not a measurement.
{"formula": "Ag3InCl8", "space_group": "C2/m", "property": "orbital make-up of the electronic states", "method": {"name": "r²SCAN+rVV10, with Löwdin's projections of the states", "program": "our DFT code", "known_error": "In our tests on 61 crystals, our DFT code and VASP agreed within 0.05 eV on a centre and 1 point on a share nine times in ten, but another choice of orbitals often changes a share by 10 to 60% of itself, and typically moves a centre by 0.1 eV, or by 0.3 for an early metal's d and 0.7 for a metal's p."}, "notes": ["Our DFT code projects the states on free atoms' orbitals, made orthogonal by Löwdin's method, and our own script averages over energy, so counts and shares are approximate.", "A shell's centre is the mean energy of the middle 80% of its filled states, over all its element's atoms, and its marks are the means around their 10% and 90% points. Its count includes its share of the bonds, so a formally empty shell has one too.", "Energies are from the Fermi level, and states are counted down to −12 eV, or −17 for In 5s, In 5p and Cl 3p. A shell may have gaps between its marks, so its centre is a mean and needn't be a level. Weight in a distant band can pull a mark far out, and the centre too.", "Densities of states are of both spins, and are converged to about 5%, except beside narrow peaks and in dips. Those at the Fermi level are averaged over about 0.1 eV, so beside a steep edge they take in its tail.", "The rest of the states lies in shells that aren't named, such as most elements' outer s, or in no orbital, as between the atoms. Most metals' empty p shells aren't projected on, so their neighbours' counts and shares take in part of that weight.", "These states are calculated without spin–orbit coupling, which would split In 5p.", "The remaining notes are on the crystal's structure and ground state.", "Without a U, r²SCAN+rVV10 can turn an insulating oxide or halide with moments into a metal.", "r²SCAN+rVV10 can give a metal moments that are too large, or that the real one lacks, and can choose the wrong order."], "caution": "The crystal's structure or ground state is in some doubt; see the notes after the results.", "values": {"filled_shells": {"Ag 4d": {"electrons_per_atom": 9.6, "centre_eV": -3.03, "lower_mark_eV": -4.6, "upper_mark_eV": -1.2}, "In 5s": {"electrons_per_atom": 0.8, "centre_eV": -7.3, "lower_mark_eV": -15.7, "upper_mark_eV": -4.9}, "In 5p": {"electrons_per_atom": 1.4, "centre_eV": null, "lower_mark_eV": null, "upper_mark_eV": -2.8}, "Cl 3p": {"electrons_per_atom": 5.4, "centre_eV": -2.87, "lower_mark_eV": -4.7, "upper_mark_eV": -1.0}}, "states_at_the_fermi_level_per_eV_per_atom": 0.46, "mean_states_per_eV_per_atom_in_ranges_from_the_fermi_level": {"−1.5 to 0 eV": 0.59, "−0.3 to 0 eV": 0.37, "0 to 0.3 eV": 0.5, "0 to 1.5 eV": 0.11}, "shares_at_the_fermi_level_percent": {"Cl 3p": 57, "Ag 4d": 40, "the rest": 2}, "states_at_the_fermi_level_per_eV_per_atom_of_its_element": {"Ag 4d": 0.73, "In 5s": 0.001, "In 5p": 0.017, "Cl 3p": 0.39}}, "structure": {"cell": {"a": 12.713, "b": 7.337, "c": 6.979, "beta": 117.52}, "sites": [["Ag", "2a", 0, 0, 0], ["Ag", "4f", 0.25, 0.25, 0.5], ["In", "2b", 0, 0.5, 0], ["Cl", "4i", 0.2545, 0, 0.268], ["Cl", "4i", 0.2704, 0, 0.7826], ["Cl", "8j", 0.0096, 0.2534, 0.7593]], "relaxed_in": "r²SCAN+rVV10", "starting_structure": "a calculated one from the Alexandria database"}, "ground_state": {"method": "r²SCAN+rVV10", "program": "our DFT code", "energy_above_hull_meV_per_atom": 27, "magnetic_order": "ferrimagnetic", "kind_of_order_is_decided_in_this_method": false}, "notes_on_the_results": {"notes": ["Part of In 5p lies far down, among the s bands, which pull its lower mark down to −15.3 eV, and can pull its centre too, which comes out at −8.62 eV, so neither is given as a value.", "Within 1.5 eV of the Fermi level the density of states, per eV and atom and averaged over about 0.1 eV, is highest (1.00) at −0.95 eV. It stays above half of that from −1.18 to −0.33 eV. Within 1.5 eV of the Fermi level it is lowest (0.000) at +1.45 eV.", "The remaining notes are on the crystal's structure and ground state.", "The magnetic order is undecided, since the lowest states are too close to rank with confidence."]}, "run_times": {"this_property": ["Our DFT code, r²SCAN+rVV10 single point with density of states (12 atoms, 294 k-points, 1,584-point k-mesh for the density of states, spin-polarised): 3.2 min on 16 vCPUs (Intel Xeon)."]}}